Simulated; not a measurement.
{"formula": "Ba5Pt2O9", "space_group": "P321", "property": "point defect", "of": {"defect": "interstitial H"}, "method": {"name": "HSE06 supercell at one k-point, with the atoms held where r²SCAN left them after a search in PBEsol, and corrected for its size", "program": "VASP 6.6.1, with our DFT code for the band gap and the permittivities, and pydefect 0.10.1 for the correction"}, "notes": ["Charges from +1 to −1 were calculated, in a supercell of 96 atoms whose images lie 10.2 Å apart. There, at one mean-value k-point, away from Γ, VASP relaxed twelve defect structures with PBEsol, and then, with r²SCAN, the best at each charge that the defect held. A relaxation stops, often at its first step in the second functional, once it is predicted to gain under 4 meV more in the first or 8 meV in the second, and that gain is counted. One that runs out of steps may have up to 50 meV left. The size correction (after Kumagai and Oba) uses a static permittivity of 16.1 to 19.2 by axis.", "Only its likeliest places were calculated, so a lower one may have been missed. Only the nearest neighbours are listed, so longer bonds may be left out.", "In such a compound of Pt, HSE06's gap may be too wide as well as too narrow, and the levels' depths err with it.", "The remaining notes are on the crystal's structure and ground state.", "In our tests on compounds of Rh, Ir, Pd, Pt or Au with oxygen or a halogen, the gap in r²SCAN was typically 30 to 50% narrower than HSE06's, which may itself be too wide.", "With spin–orbit coupling a gap in r²SCAN is usually too narrow, so it needn't be nearer the real one than the gap without."], "caution": "The crystal's structure or ground state is in some doubt; see the notes after the results.", "structure": {"cell": {"a": 10.188, "c": 8.926}, "sites": [["Ba", "1a", 0, 0, 0], ["Ba", "2d", "1/3", "2/3", 0.2466], ["Ba", "3e", 0.6339, 0, 0], ["Ba", "3f", 0.6697, 0, 0.5], ["Ba", "6g", 0.0313, 0.3347, 0.7361], ["Pt", "2c", 0, 0, 0.3458], ["Pt", "2d", "1/3", "2/3", 0.5912], ["Pt", "2d", "1/3", "2/3", 0.9001], ["O", "3f", 0.1484, 0, 0.5], ["O", "6g", 0.0069, 0.8329, 0.2215], ["O", "6g", 0.1718, 0.6497, 0.7458], ["O", "6g", 0.1754, 0.4897, 0.0251], ["O", "6g", 0.1764, 0.4938, 0.4664]], "relaxed_in": "r²SCAN", "starting_structure": "a calculated one from the Materials Project"}, "values": {"host_band_gap_eV": 3.67, "stable_charges": [1, -1], "further_charges_may_be_stable": true, "transition_levels": [{"charges": "+1/-1", "above_valence_band_eV": 2.03, "below_conduction_band_eV": 1.64}]}, "ground_state": {"method": "r²SCAN", "program": "our DFT code", "energy_above_hull_meV_per_atom": 0, "magnetic_order": "none"}, "notes_on_the_results": {"notes": ["VASP then ran HSE06 on four of the defect's structures and on the perfect cell, with the atoms held. Those are the states that were stable in r²SCAN or might become so, and the hybrid hasn't tested any other charge. The valence-band top is the perfect cell's highest level, moved by r²SCAN's step from its k-point to the true top, and the gap of 3.7 eV is HSE06's by our DFT code. These values leave out spin–orbit coupling, which narrows the ground state's gap by 0.12 eV.", "As the Fermi level rises through the gap, the defect's charge goes from +1 to −1. (+1/−1) lies 2.03 eV above the valence-band top and 1.64 eV below the conduction-band bottom. It takes more than one electron at once, but there the charge 0 lies 0.03 eV higher, so near that a negative U isn't shown.", "Counting from the valence-band top, the study from r²SCAN's energies, in the same gap, has (+1/0) at 2.10 eV; (0/−1) at 2.11 eV.", "At a charge of +1, it has 1 O at 1.02 Å. At a charge of −1, it has 1 O at 1.02 Å, and one O atom has moved 1.1 Å towards it.", "In r²SCAN the lowest state at a charge of −1 came from the proton's own structure, and lies 0.33 eV below the best from the other starting structures. From +1 to that state the H stays bonded to O, and one Pt–O bond lengthens from 2.09 to 2.88 Å.", "The remaining notes are on the crystal's structure and ground state.", "The ground state's band edges weren't searched for again with spin–orbit coupling, so its gap with that may be too wide."], "on_the_method": {"known_error": "This sort of defect wasn't checked systematically, but donors' levels deeper than 0.1 eV were 0.3 eV from measured ones on average, and anion vacancies' 0.5 eV."}}, "run_times": {"this_property": ["Our DFT code, r²SCAN single point (48 atoms, 18 k-points): 55 s on 4 vCPUs (AMD EPYC).", "Our DFT code, HSE06 single point with band energies (48 atoms, 18 k-points, bands at 1 k-point): 6.2 min on 32 vCPUs (AMD EPYC).", "Our DFT code, r²SCAN single point with band energies (48 atoms, 36 k-points, bands at 4 k-points): 20 s on 16 vCPUs (AMD EPYC).", "Our DFT code, r²SCAN DFPT Γ-point phonons, permittivity and Born charges with their ground state (48 atoms, 3×3×3 k-mesh, further k-points of its own for the field's response): 7.3 min on 16 vCPUs (AMD EPYC).", "pydefect, finite-size charge corrections, 16 runs: 2 to 4 s each on 4 vCPUs, summing to 41 s.", "Its runs, timed or not, include those on the perfect crystal, and the semilocal search for the defect's structures."]}}